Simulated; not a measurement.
{"property": "binding of a point defect to a dislocation", "host": "AlAs", "host_structure": "zinc-blende", "dislocation": "30° Shockley partial", "burgers_vector": "1/6⟨112⟩, 2.32 Å long", "line": "⟨110⟩", "glide_plane": "{111}", "core": "Al core", "form": "glide set, with its core atoms paired along the line", "defect": "Ni in place of Al", "series": ["Substitutes for Al, and its vacancy, at the 30° Shockley partial (Al core) in AlAs, by defect", "Ni in place of Al at the dislocations of AlAs, by dislocation"], "definition": "The defect's energy in the perfect crystal less that at its best place found at the core, each over the same cell without it, so that a positive value means attraction. The defect is defined by the atoms added and removed, and may take any shape. The main value has the Fermi level at the middle of each method's own gap, and on each side the charge that HSE06 makes stable there, among those found. The cores' own bands keep their filling.", "cell": "A periodic cell of 576 atoms, 16.1 Å long along the line, has two straight dislocations of opposite sign, joined by a ribbon of intrinsic stacking fault. Each lies 19 Å from the nearest other, and the cell was strained to cancel its mean stress, except along the line. The two cores are chemically unlike, and can carry opposite charges, which shifts each one's electrostatic potential. One dislocation takes the defect.", "method": "Plane-wave PAW DFT in our DFT code, at 0 K, with no vibrations or spin–orbit coupling. Every run has a cutoff of 330 eV (the middle of its fade, and below the program's default for many elements), with our DFT code's larger frozen core for As, and Gaussian smearing of 0.01 eV. r²SCAN relaxed the structures, at its own lattice. The values in HSE06 and a dielectric-dependent r²SCAN hybrid (12.1% exact exchange, which is 1/ε∞ in r²SCAN) are single points on those. Each supercell's energy follows our DFT code's search for lower electronic states, magnetic ones included. The reference is a perfect supercell of 576 atoms with the same length along the line. Forces are under 0.02 eV/Å, at the k-point (¼, ¼, ¼). Charged cells have Kumagai and Oba's correction, with r²SCAN's static permittivity (a mean of 10.3), and the two cells are aligned by the potential at the atoms farthest from the cores. A charge counts only where our own test finds its carriers bound to the defect, and not spread through the cell or along a core. A carrier that only a hybrid's own relaxation would trap is missed.", "search": "At the core the learned potential PET-OMat made 62 relaxations, from unlike sites and from random leaps. At each charge of the main search another learned potential relaxed 42 starts. DFT relaxed 20 structures: the lowest of those and some sites picked for their strain or bonding, and at other charges its own lowest and some with a bond opened, and some for their likeness to the crystal's best. The perfect crystal was searched likewise, with 4 in DFT.", "known_errors": "This kind of calculation missed its small check against measurements. In Si, r²SCAN binds neutral O 44% and neutral B 90% more strongly than measured, and neutral Au 53% more weakly, though measurements average over sites. A weaker check of sites, mostly against images of nitride alloys, passed with 9 of 10: in eight cases in GaN, AlN and diamond (four from one experiment) r²SCAN puts the solute on the observed side of the core, as its size alone would, and in GaN it picks the dislocation that gathers more Al, but not the one that gathers more Mg. Binding energies in other hosts, and the charge levels, are unchecked. In 15 repeats, a cell with 1.8 times the atoms changed r²SCAN's binding by 0.025 eV (3%) on average, and by up to 0.08 eV (20%) for a charged dopant in GaAs. In 5, a longer line changed it by 0.016 eV (1%) on average. In 29 random cases, two searches from different seeds, one twice as wide and neither with exchanges of atoms, gave main values within 0.05 eV in 25. For a vacancy and an interstitial in SiC they differed by 0.6 and 0.7 eV (19 and 66%). In 6 cases the energy at some charge differed by over 0.1 eV, so the other charges and the levels are less sure. On 67 bindings in 14 semiconductors, r²SCAN in VASP differed by 0.024 eV (2%) on average, and at most by 0.18 eV (43%), for Cu in InP. That leaves out five in which VASP ended in another spin state, and those in which it gave no value. In 58 tests of r²SCAN, PBEsol and RPBE on small cells, these settings gave forces within 0.5% of those at 600 eV with the default cores.", "charge": {"at_the_core": 0, "in_the_perfect_crystal": -1}, "binding_energy_eV": {"r²SCAN": 1.06, "HSE06": 0.98, "dielectric-dependent r²SCAN hybrid": 0.92}, "agreement": "All find attraction. They span 0.14 eV, or 14% of their mean size.", "by_charge": {"+3": {"r²SCAN at the core": "3 As at 2.32–2.33 Å, 2.0 μB, but not stable while the clean core is neutral, so the core itself may hold these carriers", "r²SCAN in the perfect crystal": "not calculated"}, "+2": {"r²SCAN at the core": "3 As + 1 Al at 2.29–2.52 Å, 1.0 μB", "r²SCAN in the perfect crystal": "not calculated"}, "+1": {"r²SCAN at the core": "3 As + 1 Al at 2.29–2.52 Å, 2.0 μB", "r²SCAN in the perfect crystal": "4 As at 2.36–2.37 Å, 2.0 μB", "binding_eV": {"r²SCAN": 2.05}}, "0": {"r²SCAN at the core": "3 As + 1 Al at 2.29–2.52 Å, 1.0 μB", "r²SCAN in the perfect crystal": "4 As at 2.37–2.38 Å, 3.0 μB", "binding_eV": {"r²SCAN": 1.3, "HSE06": 1.55}}, "−1": {"r²SCAN at the core": "4 As at 2.36–2.41 Å, 2.0 μB, and metastable, as freeing carriers to a band gains 0.17 eV", "r²SCAN in the perfect crystal": "4 As at 2.38–2.40 Å, 2.0 μB"}, "−2": {"r²SCAN at the core": "not calculated", "r²SCAN in the perfect crystal": "4 As at 2.36–2.38 Å, 1.0 μB"}}, "charge_levels": {"about": "Transitions between the charges that count, in eV above the perfect crystal's valence edge, so with no shallow, hydrogen-like ones. HSE06 has only the charges that r²SCAN makes stable, or nearly so, in or near its gap, at the core or in the crystal. The core's are given only within the window in which the clean core stays neutral, as judged by the clean array's bands and by opening a bond to trap two carriers.", "r²SCAN": {"crystal's_gap": 1.81, "in_the_perfect_crystal": {"0/−1": 0.66, "−1/−2": 1.76}, "window": [0.69, 1.4], "at_the_core": "none found", "binding_eV_with_the_Fermi_level_at_the_window's_ends": [1.3, 0.56]}, "HSE06": {"crystal's_gap": 2.09, "in_the_perfect_crystal": {"0/−1": 0.47, "−1/−2": 1.93}, "window": [0.86, 1.83], "at_the_core": {"+2/0": 0.91}, "binding_eV_with_the_Fermi_level_at_the_window's_ends": [1.25, 0.19]}}, "by_place": {"about": "r²SCAN's binding at each unlike place that it relaxed, with the charge 0 there and in the perfect crystal.", "columns": ["x from the core's middle (Å)", "y", "the clean site's volume (% over the crystal's)", "nearest atoms", "binding (eV)"], "rows": [[0.2, 0.5, 1.9, "3 As + 1 Al at 2.29–2.52 Å, with 1 μB, for 3 in the crystal", 1.3], [0.0, 0.5, 0.9, "3 As + 1 Al at 2.28–2.53 Å, with 1 μB, for 3 in the crystal", 1.29], [1.8, -3.0, 4.5, "4 As at 2.40–2.44 Å, with 1 μB, for 3 in the crystal", 0.44], [-0.8, 3.5, -4.9, "4 As at 2.34–2.43 Å, with 1 μB, for 3 in the crystal", 0.34], [-9.8, -9.5, 0.1, "4 As at 2.38 Å", 0.0, "between the dislocations"]]}, "structures_in_r²SCAN": {"about": "Of the main states. Atoms are given in Å from the guest, with z along the line, and at the core y normal to {111}. The crystal's nearest neighbours are 2.46 Å apart. A Löwdin charge depends on its basis, and suits only a comparison of the two places.", "clean_core": {"period_ang": 8.03, "in_8.03_ang_of_line": {"rings_of_3_4_5_or_7_atoms": {"5": 3}, "atoms_without_their_four_usual_neighbours": {"Al bonded to 1 Al and 3 As": 2}}, "shortest_and_longest_bonds_ang": {"Al–As": [2.41, 2.56], "Al–Al": [2.59, 2.59]}, "least_and_greatest_bond_angle_deg": [87, 128]}, "at_the_core": {"ang_from_the_core's_middle": 0.5, "side": "level with its middle", "clean_site's_Voronoi_volume_percent_over_the_crystal's": 1.9, "clean_site's_neighbours": {"Al": 1, "As": 3}, "electron's_potential_energy_at_the_clean_site_over_the_far_atoms'_eV": 0.93, "nearest_atoms": "3 As + 1 Al at 2.29–2.52 Å", "ang_off_its_site": 0.19, "host_atoms_that_moved_over_0.3_bonds": 0, "Lowdin_charge_e": 0.66, "moment_added_to_the_cell_muB": 1.0, "guest's_Hirshfeld_moment_muB": 0.79, "atoms": ["Ni 0.00 0.00 0.00", "As -2.11 -0.88 -0.01", "As -0.05 2.31 -0.49", "As 1.88 -0.89 -1.12", "Al -0.23 0.12 2.51", "Al 3.14 -0.14 0.87", "As 1.95 -0.95 2.87", "Al -1.22 3.27 1.42", "Al -1.87 -3.34 0.16", "Al -3.17 -0.09 -2.18", "Al -3.45 -0.14 1.86", "Al 2.20 3.18 -0.75", "Al 1.72 -3.33 -1.43", "As -0.08 2.41 3.38", "Al -1.15 3.15 -2.49", "As 3.36 2.32 1.20", "Al 3.19 -0.11 -3.00"]}, "in_the_perfect_crystal": {"nearest_atoms": "4 As at 2.38–2.40 Å", "ang_off_its_site": 0.11, "host_atoms_that_moved_over_0.3_bonds": 0, "Lowdin_charge_e": 0.86, "moment_added_to_the_cell_muB": 2.0, "guest's_Hirshfeld_moment_muB": 1.35, "charge_correction_eV": 0.07, "atoms": ["Ni 0.00 0.00 0.00", "As 1.13 -0.82 1.93", "As -0.07 2.39 -0.15", "As -2.28 -0.74 -0.14", "As 1.04 -0.74 -2.03", "Al -0.01 0.00 3.91", "Al 3.42 0.00 1.93", "Al -1.18 3.27 1.85", "Al 1.13 -3.24 1.94", "Al -3.48 0.01 1.85", "Al 2.21 3.26 -0.11", "Al -2.35 -3.19 -0.10", "Al 3.37 0.01 -2.09", "Al 1.11 -3.19 -2.09", "Al -0.04 0.02 -4.08", "Al -3.51 0.02 -2.09", "Al -1.20 3.30 -2.10"]}}, "run_times": ["r²SCAN relaxation of the host alone in the dipole's cell, with a search for lower electronic states, in our DFT code (576 atoms): 28 s on one H100.", "a search of a defect's sites and shapes, with the learned potential PET-OMat, 2 runs (576 atoms): 144 to 160 s each on 16 vCPUs (AMD EPYC, Intel Xeon).", "r²SCAN relaxation of the defect in the dipole's cell, with a search for lower electronic states, in our DFT code, 20 runs (576 atoms): 57 to 122 s each on one H100.", "relaxations with a learned potential, and not DFT, 9 runs (576 atoms): 3 to 15 s each on one shared H100.", "r²SCAN relaxation of the host after the guest has left, in the dipole's cell, with a search for lower electronic states, in our DFT code, 2 runs (576 atoms): 44 to 49 s each on one H100.", "HSE06 single point of the defect in the dipole's cell, with a search for lower electronic states, in our DFT code, 5 runs (576 atoms): 136 to 196 s each on one H100.", "HSE06 single point of the host alone in the dipole's cell, with a search for lower electronic states, in our DFT code (576 atoms): 48 s on one H100.", "r²SCAN relaxation of carriers that the clean core traps, in the dipole's cell, with a search for lower electronic states, in our DFT code, 2 runs (576 atoms): 27 to 141 s each on one H100.", "HSE06 single point of carriers that the clean core traps, in the dipole's cell, with a search for lower electronic states, in our DFT code (576 atoms): 49 s on one H100.", "dielectric-dependent r²SCAN hybrid single point of the defect in the dipole's cell, with a search for lower electronic states, in our DFT code (576 atoms): 226 s on one H100.", "dielectric-dependent r²SCAN hybrid single point of the host alone in the dipole's cell, with a search for lower electronic states, in our DFT code (576 atoms): 67 s on one H100.", "r²SCAN relaxation of the host alone in the perfect supercell, with a search for lower electronic states, in our DFT code (576 atoms): 24 s on one H100.", "r²SCAN relaxation of the defect in the perfect supercell, with a search for lower electronic states, in our DFT code, 4 runs (576 atoms): 46 to 82 s each on one H100.", "HSE06 single point of the defect in the perfect supercell, with a search for lower electronic states, in our DFT code, 4 runs (576 atoms): 89 to 192 s each on one H100.", "HSE06 single point of the host alone in the perfect supercell, with a search for lower electronic states, in our DFT code (576 atoms): 50 s on one H100.", "dielectric-dependent r²SCAN hybrid single point of the defect in the perfect supercell, with a search for lower electronic states, in our DFT code (576 atoms): 182 s on one H100.", "dielectric-dependent r²SCAN hybrid single point of the host alone in the perfect supercell, with a search for lower electronic states, in our DFT code (576 atoms): 72 s on one H100."]}